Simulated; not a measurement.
{"material": "amorphous Ge₀.₉Dy₀.₁O₁.₉₅ on 4H-SiC", "family": "amorphous insulators on GaN and silicon carbide", "design": {"channel": "4H-SiC", "host": "Ge", "guest": "Dy", "share": 0.1, "nitrogen": 0}, "what": "one cell of amorphous Ge₀.₉Dy₀.₁O₁.₉₅", "formula": "Dy4Ge34O74", "method": "Quenched from the melt with the learned potential PET-MAD, which also gave the vibrations, and relaxed with its cell in r²SCAN (our DFT code). The gap with vibrations is from one snapshot, so its difference from the gap at rest is noisy. A gap is at Γ. It passes over one filled level for every 20 anions, and up to as many empty ones that are spread over fewer than ten atoms. The optical permittivity is from r²SCAN in VASP.", "check_against_measurements": {"summary": "Barriers for holes were compared with 18 photoemission values from three groups, mostly of simple oxides on GaN. A change of insulator within one group's values was 0.63 eV off, against 1.03 eV for predicting no change, but among the metal oxides alone it was hardly better than predicting no change. Barriers for electrons failed the same check (1.6 eV off, no better than no change), and oxynitrides, the interface's own dipole and the other properties are unchecked.", "properties": {"barrier for holes": {"bar": "missed, with an error in a change of 0.63 eV, where 0.5 was allowed and predicting no change gives 1.03", "least_change_taken_as_resolved": "0.65 eV"}}, "failed": {"barrier for electrons": "an error in a change of 1.63 eV, against a bar of 0.50 and 1.60 for predicting no change"}}, "known_limit": "Against 12 measured cases on GaN and SiC, ten of this method's conduction edges were within about 0.8 eV, as often high as low. MgO's was about 3 eV too low, and that of an oxide of Al and Ti 1.5 eV too high. So a change in the barrier for electrons between insulators was no better than predicting none. Where our DFT code holds a lanthanide's 4f shell in the core, it uses pslibrary's PAW files with an added f projector. That projector was set by agreement with VASP, so a repeat in VASP isn't wholly independent.", "caveats": ["The learned potential treated Dy as Y. DFT has Dy with its 4f shell in the core, so the edges leave out any 4f levels.", "By our own rule, a cell is partly crystallised if its cations' strongest Bragg peak is over half a perfect crystal's. Glassy ones have 0.15 to 0.4 of it, and some lie between.", "The hybrid's gaps of these glasses can miss those of real films by about 2 eV either way. Silica's is 9.9 eV against a measured 8.9 (Afanas'ev and Stesmans, 2000), and MgO's barriers on GaN are 2.3 eV for holes and 0.1 for electrons, against a measured 1.2 and 2.8 (Supardan and colleagues, 2019)."], "quench_ps": 14.4, "partly_crystallised": false, "density_g_cm3": 4.06, "optical_permittivity_zz": 2.701, "gap_ev": {"r2scan": 3.272, "hse06": 4.439, "dielectric_dependent_pbe0": 6.429, "dielectric_dependent_pbe0_with_vibrations": 6.233}, "cations": {"Dy": {"anions_around": 6.25, "median_bond_angstrom": 2.39}, "Ge": {"anions_around": 4.059, "median_bond_angstrom": 1.752}}, "largest_force_left_ev_angstrom": 0.016, "structure_from_learned_potential": {"lattice_angstrom": [[12.151, 0.0, 0.0], [0.0, 12.151, 0.0], [0.0, 0.0, 12.151]], "sites_fractional": [["O", 0.3283, 0.8513, 0.9611], ["Ge", 0.8951, 0.6329, 0.6364], ["Ge", 0.0507, 0.1045, 0.7579], ["Dy", 0.071, 0.7128, 0.8357], ["Ge", 0.4452, 0.6237, 0.1133], ["O", 0.8423, 0.2109, 0.0321], ["O", 0.8715, 0.2857, 0.256], ["O", 0.5443, 0.1757, 0.4936], ["Ge", 0.9094, 0.5192, 0.2357], ["O", 0.9634, 0.3248, 0.4708], ["O", 0.994, 0.1656, 0.6405], ["O", 0.0481, 0.9119, 0.3139], ["Ge", 0.1814, 0.6153, 0.0717], ["O", 0.1926, 0.14, 0.7373], ["O", 0.4221, 0.3062, 0.137], ["O", 0.5368, 0.8459, 0.8718], ["O", 0.3481, 0.8909, 0.5474], ["O", 0.1055, 0.7038, 0.1493], ["O", 0.5881, 0.3647, 0.3369], ["Dy", 0.3349, 0.5703, 0.8262], ["Ge", 0.2567, 0.9932, 0.4896], ["Ge", 0.6094, 0.81, 0.1438], ["Dy", 0.0174, 0.8599, 0.1509], ["Ge", 0.6217, 0.286, 0.4553], ["O", 0.8238, 0.7378, 0.4018], ["O", 0.3722, 0.9918, 0.7751], ["Ge", 0.1019, 0.3858, 0.1477], ["O", 0.8774, 0.4412, 0.1057], ["O", 0.2259, 0.1531, 0.1971], ["Ge", 0.2033, 0.9146, 0.9932], ["O", 0.6081, 0.9453, 0.0993], ["Ge", 0.725, 0.5452, 0.8081], ["O", 0.1763, 0.233, 0.4884], ["O", 0.8283, 0.5079, 0.3516], ["O", 0.6555, 0.8912, 0.4887], ["O", 0.3114, 0.5852, 0.131], ["Ge", 0.0377, 0.8848, 0.6193], ["O", 0.7517, 0.2249, 0.445], ["Ge", 0.8824, 0.2362, 0.3912], ["O", 0.2005, 0.0449, 0.9368], ["Ge", 0.4494, 0.299, 0.8747], ["O", 0.1983, 0.9244, 0.1388], ["Ge", 0.5346, 0.0325, 0.1873], ["Ge", 0.2874, 0.0958, 0.8342], ["O", 0.5626, 0.2787, 0.9604], ["O", 0.3596, 0.7577, 0.7486], ["O", 0.7456, 0.5272, 0.9518], ["O", 0.6195, 0.3915, 0.5557], ["Ge", 0.3209, 0.2418, 0.4874], ["Ge", 0.0588, 0.27, 0.5644], ["O", 0.8237, 0.9521, 0.3248], ["O", 0.7718, 0.6058, 0.5675], ["O", 0.9977, 0.1591, 0.8786], ["O", 0.0029, 0.5696, 0.5655], ["O", 0.1181, 0.486, 0.0464], ["Ge", 0.3553, 0.51, 0.5286], ["O", 0.2243, 0.3741, 0.2206], ["O", 0.0286, 0.9607, 0.7443], ["O", 0.6548, 0.6724, 0.8027], ["O", 0.858, 0.5549, 0.7543], ["O", 0.0538, 0.2665, 0.0856], ["O", 0.2894, 0.976, 0.3501], ["O", 0.8717, 0.6371, 0.1558], ["O", 0.6741, 0.7389, 0.0333], ["O", 0.1564, 0.7946, 0.6531], ["O", 0.4912, 0.2818, 0.7369], ["O", 0.2141, 0.6506, 0.9347], ["Ge", 0.8083, 0.3073, 0.1294], ["Ge", 0.8614, 0.5734, 0.0219], ["Ge", 0.559, 0.2769, 0.1037], ["O", 0.3663, 0.1866, 0.9063], ["O", 0.2127, 0.4873, 0.5155], ["O", 0.6747, 0.7851, 0.2647], ["O", 0.5371, 0.985, 0.3185], ["O", 0.4739, 0.7591, 0.1526], ["O", 0.6301, 0.4466, 0.7725], ["Ge", 0.2761, 0.0206, 0.2149], ["Ge", 0.7586, 0.6127, 0.4243], ["Ge", 0.9795, 0.1551, 0.0234], ["Ge", 0.2954, 0.7718, 0.6142], ["O", 0.4363, 0.5137, 0.6601], ["O", 0.0353, 0.4595, 0.2579], ["O", 0.1251, 0.9817, 0.535], ["O", 0.0852, 0.3713, 0.6637], ["O", 0.9891, 0.0284, 0.0829], ["O", 0.3768, 0.4186, 0.8888], ["O", 0.9619, 0.1171, 0.3994], ["O", 0.3824, 0.353, 0.552], ["O", 0.0858, 0.8433, 0.9617], ["O", 0.9555, 0.6386, 0.9431], ["Ge", 0.5371, 0.5001, 0.3319], ["Ge", 0.5346, 0.4017, 0.6699], ["Dy", 0.5193, 0.0041, 0.4854], ["Ge", 0.9511, 0.9734, 0.3951], ["O", 0.953, 0.7574, 0.687], ["O", 0.4775, 0.6308, 0.9642], ["O", 0.9312, 0.9062, 0.5239], ["O", 0.1722, 0.5768, 0.7348], ["O", 0.3985, 0.0306, 0.1398], ["O", 0.5278, 0.5332, 0.1897], ["Ge", 0.3141, 0.2654, 0.2239], ["Ge", 0.4001, 0.8669, 0.8388], ["O", 0.3377, 0.6623, 0.5389], ["O", 0.6755, 0.3583, 0.1316], ["Ge", 0.5883, 0.7195, 0.9193], ["O", 0.601, 0.1578, 0.1712], ["Ge", 0.1189, 0.5048, 0.6221], ["Ge", 0.7347, 0.8526, 0.3791], ["O", 0.4096, 0.5136, 0.3945], ["O", 0.6196, 0.5987, 0.397], ["O", 0.3451, 0.1018, 0.5318], ["O", 0.3712, 0.2389, 0.352]]}, "structure_after_r2scan": {"lattice_angstrom": [[12.227, 0.061, 0.06], [0.061, 12.06, -0.048], [0.06, -0.048, 11.937]], "sites_fractional": [["O", 0.3392, 0.8532, 0.9611], ["Ge", 0.9053, 0.6337, 0.631], ["Ge", 0.0446, 0.1003, 0.7506], ["Dy", 0.0728, 0.7067, 0.8335], ["Ge", 0.4541, 0.6224, 0.109], ["O", 0.8443, 0.2132, 0.0222], ["O", 0.8501, 0.2932, 0.2525], ["O", 0.5377, 0.1789, 0.4982], ["Ge", 0.8997, 0.5116, 0.2476], ["O", 0.9534, 0.3175, 0.4606], ["O", 0.9872, 0.1668, 0.6353], ["O", 0.0069, 0.8886, 0.2942], ["Ge", 0.193, 0.611, 0.0698], ["O", 0.1865, 0.1028, 0.7173], ["O", 0.4223, 0.3181, 0.1409], ["O", 0.5489, 0.8537, 0.872], ["O", 0.3431, 0.8901, 0.5461], ["O", 0.1267, 0.7088, 0.147], ["O", 0.5943, 0.3604, 0.3293], ["Dy", 0.3466, 0.572, 0.8204], ["Ge", 0.2503, 0.9927, 0.49], ["Ge", 0.6084, 0.8076, 0.1587], ["Dy", 0.0163, 0.8471, 0.1242], ["Ge", 0.6217, 0.2799, 0.4509], ["O", 0.8088, 0.733, 0.4286], ["O", 0.3916, 0.0, 0.7731], ["Ge", 0.0976, 0.3881, 0.1522], ["O", 0.868, 0.4482, 0.1097], ["O", 0.2277, 0.1606, 0.1895], ["Ge", 0.215, 0.9219, 0.9874], ["O", 0.6137, 0.9459, 0.123], ["Ge", 0.7496, 0.5596, 0.8081], ["O", 0.1687, 0.2295, 0.4792], ["O", 0.8151, 0.5008, 0.3626], ["O", 0.635, 0.8779, 0.5154], ["O", 0.3243, 0.572, 0.1182], ["Ge", 0.0317, 0.8837, 0.6164], ["O", 0.7467, 0.2085, 0.4419], ["Ge", 0.8737, 0.227, 0.3811], ["O", 0.2287, 0.0576, 0.9424], ["Ge", 0.4545, 0.2969, 0.8647], ["O", 0.1958, 0.9309, 0.1335], ["Ge", 0.5313, 0.0315, 0.2087], ["Ge", 0.2886, 0.0985, 0.8164], ["O", 0.5294, 0.2213, 0.9632], ["O", 0.3705, 0.7617, 0.7484], ["O", 0.7601, 0.5396, 0.954], ["O", 0.6303, 0.3917, 0.5473], ["Ge", 0.3122, 0.2422, 0.4881], ["Ge", 0.0506, 0.2692, 0.5554], ["O", 0.7892, 0.9563, 0.3479], ["O", 0.7772, 0.5888, 0.5857], ["O", 0.0148, 0.169, 0.8753], ["O", 0.0114, 0.5739, 0.5534], ["O", 0.114, 0.489, 0.0491], ["Ge", 0.3592, 0.5018, 0.53], ["O", 0.2207, 0.381, 0.2233], ["O", 0.0084, 0.9608, 0.7418], ["O", 0.6774, 0.6865, 0.8042], ["O", 0.8881, 0.5714, 0.7657], ["O", 0.0466, 0.2683, 0.0928], ["O", 0.2672, 0.9761, 0.3466], ["O", 0.8735, 0.6406, 0.1783], ["O", 0.6797, 0.7421, 0.0437], ["O", 0.159, 0.7987, 0.6635], ["O", 0.5285, 0.2872, 0.7382], ["O", 0.218, 0.644, 0.9284], ["Ge", 0.8006, 0.3116, 0.1176], ["Ge", 0.8628, 0.594, 0.0365], ["Ge", 0.5504, 0.2638, 0.1019], ["O", 0.3314, 0.2307, 0.836], ["O", 0.2171, 0.4856, 0.5052], ["O", 0.6612, 0.773, 0.2852], ["O", 0.5224, 0.9819, 0.341], ["O", 0.4729, 0.7595, 0.1529], ["O", 0.6622, 0.4573, 0.7673], ["Ge", 0.2731, 0.0257, 0.2118], ["Ge", 0.7473, 0.6045, 0.4422], ["Ge", 0.9814, 0.157, 0.0197], ["Ge", 0.2951, 0.7713, 0.6178], ["O", 0.4521, 0.5114, 0.6575], ["O", 0.0276, 0.4564, 0.2657], ["O", 0.1177, 0.9719, 0.5271], ["O", 0.0788, 0.3728, 0.6541], ["O", 0.9895, 0.0262, 0.0701], ["O", 0.4152, 0.4309, 0.8926], ["O", 0.9544, 0.1078, 0.3733], ["O", 0.3704, 0.3482, 0.5637], ["O", 0.1039, 0.8499, 0.9413], ["O", 0.9508, 0.6832, 0.9718], ["Ge", 0.5397, 0.4959, 0.3323], ["Ge", 0.5619, 0.4109, 0.6732], ["Dy", 0.5127, 0.0063, 0.5126], ["Ge", 0.9289, 0.9644, 0.3857], ["O", 0.9577, 0.7601, 0.6803], ["O", 0.4908, 0.6372, 0.9588], ["O", 0.9239, 0.9083, 0.5222], ["O", 0.1776, 0.5716, 0.7302], ["O", 0.4017, 0.0306, 0.147], ["O", 0.5405, 0.5393, 0.1909], ["Ge", 0.3127, 0.2728, 0.2237], ["Ge", 0.4129, 0.8722, 0.8386], ["O", 0.3383, 0.6551, 0.5487], ["O", 0.665, 0.3506, 0.0988], ["Ge", 0.6018, 0.7277, 0.9214], ["O", 0.5926, 0.1601, 0.1926], ["Ge", 0.1238, 0.5037, 0.6133], ["Ge", 0.7159, 0.8456, 0.4022], ["O", 0.41, 0.5008, 0.3918], ["O", 0.6095, 0.5908, 0.4178], ["O", 0.3369, 0.1018, 0.5337], ["O", 0.3678, 0.2395, 0.3524]]}, "run_times": ["r²SCAN and HSE06 on the channel's crystal in our DFT code (8 atoms): 8 s on 16 vCPUs (Intel Xeon).", "melt, quench and vibrations of the glass with PET-MAD, 6 runs (112 atoms): 1,043 to 1,981 s each on 4 vCPUs (AMD EPYC, Intel Xeon).", "r²SCAN relaxation of the glass in our DFT code, 6 runs (112 atoms): 235 to 755 s each on 16 vCPUs (Intel Xeon).", "levels of the glass in our DFT code, once with HSE06 and twice with dielectric-dependent PBE0, 6 runs (112 atoms): 383 to 974 s each on 16 vCPUs (AMD EPYC, Intel Xeon).", "melt and quench of the insulator on the channel with PET-MAD, 10 runs (286 atoms): 770 to 3,437 s each on 16 vCPUs (AMD EPYC, Intel Xeon).", "r²SCAN relaxation of the stack in our DFT code, 10 runs (382 atoms): 250 to 632 s each on 16 vCPUs (AMD EPYC, Intel Xeon)."]}